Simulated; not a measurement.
{"material": "amorphous C₇₀B₃₀ at 2.254 g/cm³", "nominal_atomic_percent": {"B": 30.0, "C": 70.0}, "how_its_cells_were_made": "Learned potentials (NEPs) cooled 6 melts of about 100 atoms (starting temperature 4000 to 4200 K) at 35 to 37 K/ps, at the stated density. Of several coolings of each, the amorphous one of lowest energy was annealed by the learned potential PET-MAD. The amorphous ones were 2 from NEP89. VASP, in r²SCAN+rVV10 without spin, then relaxed each glass's atoms at 0 K. Springs hindered gas molecules from forming while it was hot. The density is an input. So fast a quench leaves far more dangling bonds than a real film has, and the composition may really crystallise or unmix.", "cell": "Number 1 of 2. One cell's values scatter about the glass's.", "atoms_in_the_cell": {"B": 30, "C": 70}, "structure": {"method": "A learned potential's quench, last relaxed in r²SCAN+rVV10 by our DFT code.", "cubic_cell_side_angstrom": 9.503, "positions_angstrom": {"B": [[0.63, 3.29, 6.61], [7.92, 8.54, 0.66], [5.42, 5.15, 5.69], [4.62, 9.33, 6.9], [4.11, 3.05, 5.75], [8.15, 6.44, 2.04], [6.99, 8.37, 7.16], [3.54, 2.83, 8.27], [4.99, 4.01, 3.83], [6.27, 6.9, 9.44], [3.08, 4.2, 1.28], [1.51, 5.85, 7.4], [4.4, 2.5, 2.84], [9.41, 8.88, 5.33], [6.92, 2.82, 5.23], [7.84, 2.19, 8.85], [2.3, 3.72, 4.43], [0.95, 9.04, 7.34], [7.88, 6.21, 6.36], [4.3, 6.72, 4.23], [0.58, 5.62, 5.61], [0.77, 8.95, 1.74], [2.43, 9.1, 8.97], [6.34, 2.91, 3.34], [2.78, 1.06, 0.87], [5.62, 7.55, 2.49], [5.28, 4.12, 8.52], [3.29, 8.31, 2.33], [9.14, 4.24, 0.9], [9.3, 1.58, 3.89]], "C": [[5.22, 7.07, 1.11], [7.55, 5.99, 9.14], [3.7, 8.29, 9.13], [8.81, 1.8, 1.59], [1.88, 7.1, 5.07], [2.96, 5.11, 5.69], [3.74, 3.19, 4.19], [0.52, 1.04, 9.13], [6.58, 1.68, 4.25], [3.93, 4.52, 7.84], [4.01, 7.72, 0.93], [8.74, 3.21, 2.05], [3.61, 2.1, 6.88], [6.11, 0.09, 6.23], [8.85, 0.82, 2.58], [7.03, 9.23, 9.0], [6.7, 6.01, 3.72], [8.8, 6.23, 5.0], [0.84, 1.02, 7.7], [6.85, 4.97, 6.37], [5.45, 3.74, 0.53], [4.14, 4.54, 6.34], [9.49, 5.39, 7.7], [0.18, 8.0, 6.66], [6.93, 1.02, 8.44], [7.88, 3.64, 8.3], [0.09, 0.95, 5.28], [7.41, 4.25, 5.19], [2.64, 5.15, 8.31], [1.12, 4.69, 0.92], [1.78, 4.33, 2.12], [4.97, 9.47, 3.81], [1.18, 7.73, 3.96], [7.8, 4.54, 0.08], [1.26, 6.99, 6.35], [4.39, 0.93, 2.92], [1.39, 0.18, 0.46], [8.43, 6.35, 8.01], [6.97, 7.35, 3.16], [7.95, 6.99, 0.68], [8.66, 8.94, 2.05], [7.72, 5.14, 2.82], [0.45, 1.73, 6.41], [3.38, 0.73, 6.87], [3.05, 6.31, 4.99], [8.31, 7.82, 3.07], [2.22, 0.28, 7.57], [8.98, 1.68, 0.2], [9.18, 4.02, 7.61], [6.0, 0.52, 4.73], [1.59, 4.39, 5.75], [6.4, 1.27, 7.13], [7.3, 3.74, 2.35], [6.1, 8.1, 8.43], [5.35, 5.54, 4.12], [6.71, 3.96, 0.99], [2.31, 4.92, 0.12], [4.27, 3.15, 1.28], [3.46, 0.38, 2.06], [8.34, 7.57, 7.2], [0.09, 3.02, 3.28], [6.57, 3.88, 7.47], [7.9, 5.27, 4.27], [3.43, 2.31, 0.24], [1.28, 3.71, 3.29], [9.16, 7.65, 4.29], [4.5, 8.1, 3.5], [1.71, 8.21, 2.76], [4.7, 8.49, 8.18], [6.4, 2.61, 6.66]]}}, "density": {"method": "It's an input.", "g_per_cm3": 2.25}, "pressure": {"method": "The static pressure at that density, in r²SCAN+rVV10 by our DFT code.", "known_error": "It was within 1.5 GPa of VASP's in 19 films. It depends on the quench, and isn't a prediction of a deposited film's stress.", "gpa": -0.8}, "thermal_conductivity": {"method": "Calculated by the harmonic theory of Allen and Feldman, in r²SCAN+rVV10 without spin, by our plane-wave PAW DFT code. That relaxed the cell's atoms again at its volume, to 0.003 eV/Å, and found its force constants by perturbation theory, at 500 eV and the k-point (¼, ¼, ¼). They were interpolated to 4×4×4 wavevectors. The long-ranged forces of the Born charges are left out in this cell, where the filled and empty levels at that k-point, which may be a defect's, lie within 0.5 eV, and the levels there are smeared by 0.05 eV. A mode's diffusivity sums its couplings to the others by the heat flux, and we gave that sum's delta function a Gaussian's standard deviation of 2.5 meV, which is four spacings of the lower half of the modes. The modes have Bose–Einstein statistics, and the structure is frozen at every temperature. Anharmonicity, the long free paths of sound waves, any electrons' heat and a film's interfaces are left out.", "known_error": "It failed its check, and can read far too low. For 17 films of silicon nitride, silicon and carbon at room temperature, it gave a median 0.7 of the measured value, and 0.4 to 1.0 for eight in ten. It told them apart no better than one constant does. Hydrogenated silicon came out at a third of the measured value, and a bulk diamond-like carbon at under a tenth. Three carbon films read 0.8 to 1.5 at room temperature, and 0.4 to 0.9 at 100 K.", "cautions": ["Some of these results are doubtful; see the notes after them."], "at_300_k_w_per_m_k": 1.72, "along_x_y_and_z_at_300_k_w_per_m_k": [1.57, 1.57, 2.0], "by_temperature_w_per_m_k": {"100 K": 0.427, "150 K": 0.785, "200 K": 1.14, "250 K": 1.45, "300 K": 1.72, "400 K": 2.1, "500 K": 2.34, "600 K": 2.5}, "notes_on_the_results": {"cautions": ["In this cell, halving or doubling the Gaussian changes the value at 100 K by 21%."]}}, "notes_on_the_results": {"remarks": ["4 of the 6 melts ended with crystallites or stacked layers, and are left out."]}, "run_times": ["r²SCAN+rVV10 relaxation, perturbation theory and Allen–Feldman sums in our DFT code (100 atoms): 303 s on 16 vCPUs (AMD EPYC)."]}